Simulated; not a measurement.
{"formula": "LiGa(BO3)(OH)·H2O", "space_group": "Cc", "property": "band gap under pressure", "method": {"name": "r²SCAN+rVV10, from cells of slightly less and more volume with the shape and atoms relaxed, at 0 K", "program": "dft", "known_error": "In our tests of r²SCAN on nine mostly stiff crystals without moments, the gap's dE/d ln V was on average 1.0 eV from the measured one and its dE/dP 7 meV per GPa, though a soft crystal's error per GPa can be many times that."}, "notes": ["Its molecules, chains or layers are only weakly bound to one another, so the modulus, and any slope per GPa, is rough.", "The remaining notes are on the crystal's structure and ground state.", "The gap in r²SCAN+rVV10 is typically 20 to 30% too narrow, by our tests."], "structure": {"cell": {"a": 4.814, "b": 8.342, "c": 11.567, "beta": 91.98}, "sites": [["Li", "4a", 0, -0.0024, 0], ["Ga", "4a", 0.0063, 0.3333, 0.1162], ["H", "4a", 0.0322, 0.1203, 0.3095], ["H", "4a", 0.1717, 0.3937, 0.3032], ["H", "4a", 0.1938, 0.0456, 0.8092], ["B", "4a", 0.0006, 0.3358, 0.5627], ["O", "4a", 0.0234, 0.0077, 0.3339], ["O", "4a", 0.1386, 0.4792, 0.5564], ["O", "4a", 0.1451, 0.1946, 0.5656], ["O", "4a", 0.2162, 0.1656, 0.0657], ["O", "4a", 0.5045, 0.1618, 0.7749]], "relaxed_in": "r²SCAN+rVV10", "starting_structure": "a calculated one from the Materials Project"}, "values": {"gap_slope_with_pressure_meV_per_GPa": 84.2, "gap_slope_with_log_volume_eV": -2.29, "least_direct_gap_slope_with_log_volume_eV": -1.8, "hydrostatic_bulk_modulus_GPa": 27.2}, "ground_state": {"method": "r²SCAN+rVV10", "program": "dft", "energy_above_hull_meV_per_atom": 32, "band_gap_eV": 5.11, "magnetic_order": "none"}, "notes_on_the_results": {"notes": ["With 2% less and more volume (steps of 0.02 in ln V), and the shape and atoms relaxed, the pressure changes by +0.57 and −0.52 GPa, which is a bulk modulus of 27.2 GPa. Each 1% of volume changes a by 0.07%, b by 0.05% and c by 0.87%, and the angles too.", "The r²SCAN+rVV10 gap changes by +46 meV when squeezed and by −45 meV when stretched, so dE/d ln V is −2.29 eV and dE/dP is 84.2 meV per GPa.", "The least direct gap changes by +36 meV when squeezed and by −36 meV when stretched, so its dE/d ln V is −1.80 eV and its dE/dP is 66.3 meV per GPa."]}, "run_times": {"this_property": ["r²SCAN+rVV10 relaxation in a fixed cell, 7 runs (22 atoms, 192 k-points): from 18 s (1 step) to 36 s (5 steps) on 16 vCPUs (Intel Xeon), summing to 3.1 min.", "r²SCAN+rVV10 single point with band energies, 3 runs (22 atoms, 48 k-points, bands at 38 k-points): 6 to 9 s each on 16 vCPUs (Intel Xeon), summing to 21 s.", "Together these used 55 vCPU-minutes."]}}